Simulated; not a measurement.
{"material": "amorphous Zr₀.₇Al₀.₃O₁.₈₅ on 4H-SiC", "family": "amorphous insulators on GaN and silicon carbide", "design": {"channel": "4H-SiC", "host": "Zr", "guest": "Al", "share": 0.3, "nitrogen": 0}, "what": "one periodic stack of amorphous Zr₀.₇Al₀.₃O₁.₈₅ and 4H-SiC(0001), with two interfaces", "formula": "Al10Zr24C120H24O75Si120", "method": "Quenched from the melt with the learned potential PET-MAD, and partly relaxed in r²SCAN with the channel's inner planes held. The barriers use this stack's line-up, HSE06 edges for the channel, and dielectric-dependent PBE0 edges for the vibrating glass. The channel is two mirrored halves, whose backs are capped with hydrogen and face each other across a gap.", "check_against_measurements": {"summary": "Barriers for holes were compared with 18 photoemission values from three groups, mostly of simple oxides on GaN. A change of insulator within one group's values was 0.63 eV off, against 1.03 eV for predicting no change, but among the metal oxides alone it was hardly better than predicting no change. Barriers for electrons failed the same check (1.6 eV off, no better than no change), and oxynitrides, the interface's own dipole and the other properties are unchecked.", "properties": {"barrier for holes": {"bar": "missed, with an error in a change of 0.63 eV, where 0.5 was allowed and predicting no change gives 1.03", "least_change_taken_as_resolved": "0.65 eV"}}, "failed": {"barrier for electrons": "an error in a change of 1.63 eV, against a bar of 0.50 and 1.60 for predicting no change"}}, "known_limit": "Against 12 measured cases on GaN and SiC, ten of this method's conduction edges were within about 0.8 eV, as often high as low. MgO's was about 3 eV too low, and that of an oxide of Al and Ti 1.5 eV too high. So a change in the barrier for electrons between insulators was no better than predicting none.", "caveats": ["By our own rule, a cell is partly crystallised if its cations' strongest Bragg peak is over half a perfect crystal's. Glassy ones have 0.15 to 0.4 of it, and some lie between.", "The hybrid's gaps of these glasses can miss those of real films by about 2 eV either way. Silica's is 9.9 eV against a measured 8.9 (Afanas'ev and Stesmans, 2000), and MgO's barriers on GaN are 2.3 eV for holes and 0.1 for electrons, against a measured 1.2 and 2.8 (Supardan and colleagues, 2019)."], "quench_ps": 13.8, "partly_crystallised": false, "strongest_bragg_peak_of_the_cations": 0.234, "barriers_ev": {"electrons": 0.615, "holes": 2.278}, "r2scan_gap_at_one_k_point_ev": 2.701, "largest_force_left_ev_angstrom": 0.103, "structure_from_learned_potential": {"lattice_angstrom": [[9.228, 5.328, 0.0], [-9.228, 5.328, 0.0], [0.0, 0.0, 43.615]], "sites_fractional": [["Si", 0.008, 0.5088, 0.6297], ["Si", 0.1676, 0.8411, 0.6281], ["Si", 0.0047, 0.0061, 0.6298], ["Si", 0.1711, 0.342, 0.6284], ["Si", 0.3339, 0.6749, 0.6281], ["Si", 0.3369, 0.174, 0.6283], ["Si", 0.5069, 0.5044, 0.6287], ["Si", 0.6653, 0.8329, 0.6292], ["Si", 0.5097, 0.0052, 0.6302], ["Si", 0.6702, 0.3357, 0.6286], ["Si", 0.8366, 0.6726, 0.6289], ["Si", 0.8398, 0.1737, 0.6273], ["C", 0.1692, 0.6739, 0.6133], ["C", 0.3397, 0.0066, 0.6156], ["C", 0.1696, 0.1728, 0.6144], ["C", 0.3397, 0.5079, 0.615], ["C", 0.5028, 0.8375, 0.6142], ["C", 0.5038, 0.3376, 0.614], ["C", 0.6696, 0.6705, 0.6139], ["C", 0.8347, 0.0015, 0.6155], ["C", 0.6707, 0.1706, 0.6139], ["C", 0.8375, 0.5044, 0.6154], ["C", 0.0014, 0.8393, 0.6139], ["C", 0.0052, 0.3411, 0.6138], ["Si", 0.1668, 0.6677, 0.5705], ["Si", 0.3348, 0.0011, 0.5713], ["Si", 0.1669, 0.1675, 0.5709], ["Si", 0.3346, 0.5015, 0.571], ["Si", 0.5004, 0.8341, 0.5708], ["Si", 0.5005, 0.334, 0.5707], ["Si", 0.667, 0.6673, 0.5707], ["Si", 0.8333, 0.9996, 0.5713], ["Si", 0.6668, 0.1671, 0.5707], ["Si", 0.8343, 0.5007, 0.5713], ["Si", 0.9999, 0.8342, 0.5708], ["Si", 0.0009, 0.3351, 0.5707], ["C", 0.1667, 0.5, 0.5563], ["C", 0.3333, 0.8333, 0.5563], ["C", 0.1667, 1.0, 0.5563], ["C", 0.3333, 0.3333, 0.5563], ["C", 0.5, 0.6667, 0.5563], ["C", 0.5, 0.1667, 0.5563], ["C", 0.6667, 0.5, 0.5563], ["C", 0.8333, 0.8333, 0.5563], ["C", 0.6667, 1.0, 0.5563], ["C", 0.8333, 0.3333, 0.5563], ["C", 0.0, 0.6667, 0.5563], ["C", 0.0, 0.1667, 0.5563], ["Si", 0.1667, 0.5, 0.5129], ["Si", 0.3333, 0.8333, 0.5129], ["Si", 0.1667, 1.0, 0.5129], ["Si", 0.3333, 0.3333, 0.5129], ["Si", 0.5, 0.6667, 0.5129], ["Si", 0.5, 0.1667, 0.5129], ["Si", 0.6667, 0.5, 0.5129], ["Si", 0.8333, 0.8333, 0.5129], ["Si", 0.6667, 1.0, 0.5129], ["Si", 0.8333, 0.3333, 0.5129], ["Si", 0.0, 0.6667, 0.5129], ["Si", 0.0, 0.1667, 0.5129], ["C", 0.1667, 0.6667, 0.4984], ["C", 0.3333, 0.0, 0.4984], ["C", 0.1667, 0.1667, 0.4984], ["C", 0.3333, 0.5, 0.4984], ["C", 0.5, 0.8333, 0.4984], ["C", 0.5, 0.3333, 0.4984], ["C", 0.6667, 0.6667, 0.4984], ["C", 0.8333, 0.0, 0.4984], ["C", 0.6667, 0.1667, 0.4984], ["C", 0.8333, 0.5, 0.4984], ["C", 0.0, 0.8333, 0.4984], ["C", 0.0, 0.3333, 0.4984], ["Si", 0.1667, 0.6667, 0.4551], ["Si", 0.3333, 0.0, 0.4551], ["Si", 0.1667, 0.1667, 0.4551], ["Si", 0.3333, 0.5, 0.4551], ["Si", 0.5, 0.8333, 0.4551], ["Si", 0.5, 0.3333, 0.4551], ["Si", 0.6667, 0.6667, 0.4551], ["Si", 0.8333, 0.0, 0.4551], ["Si", 0.6667, 0.1667, 0.4551], ["Si", 0.8333, 0.5, 0.4551], ["Si", 0.0, 0.8333, 0.4551], ["Si", 0.0, 0.3333, 0.4551], ["C", 1.0, 0.5, 0.4408], ["C", 0.1667, 0.8333, 0.4408], ["C", 0.0, 0.0, 0.4408], ["C", 0.1667, 0.3333, 0.4408], ["C", 0.3333, 0.6667, 0.4408], ["C", 0.3333, 0.1667, 0.4408], ["C", 0.5, 0.5, 0.4408], ["C", 0.6667, 0.8333, 0.4408], ["C", 0.5, 1.0, 0.4408], ["C", 0.6667, 0.3333, 0.4408], ["C", 0.8333, 0.6667, 0.4408], ["C", 0.8333, 0.1667, 0.4408], ["Si", 1.0, 0.5, 0.3974], ["Si", 0.1667, 0.8333, 0.3974], ["Si", 0.0, 0.0, 0.3974], ["Si", 0.1667, 0.3333, 0.3974], ["Si", 0.3333, 0.6667, 0.3974], ["Si", 0.3333, 0.1667, 0.3974], ["Si", 0.5, 0.5, 0.3974], ["Si", 0.6667, 0.8333, 0.3974], ["Si", 0.5, 1.0, 0.3974], ["Si", 0.6667, 0.3333, 0.3974], ["Si", 0.8333, 0.6667, 0.3974], ["Si", 0.8333, 0.1667, 0.3974], ["C", 0.1667, 0.6667, 0.3829], ["C", 0.3333, 0.0, 0.3829], ["C", 0.1667, 0.1667, 0.3829], ["C", 0.3333, 0.5, 0.3829], ["C", 0.5, 0.8333, 0.3829], ["C", 0.5, 0.3333, 0.3829], ["C", 0.6667, 0.6667, 0.3829], ["C", 0.8333, 0.0, 0.3829], ["C", 0.6667, 0.1667, 0.3829], ["C", 0.8333, 0.5, 0.3829], ["C", 0.0, 0.8333, 0.3829], ["C", 0.0, 0.3333, 0.3829], ["H", 0.1667, 0.6667, 0.3584], ["H", 0.3333, 0.0, 0.3584], ["H", 0.1667, 0.1667, 0.3584], ["H", 0.3333, 0.5, 0.3584], ["H", 0.5, 0.8333, 0.3584], ["H", 0.5, 0.3333, 0.3584], ["H", 0.6667, 0.6667, 0.3584], ["H", 0.8333, 0.0, 0.3584], ["H", 0.6667, 0.1667, 0.3584], ["H", 0.8333, 0.5, 0.3584], ["H", 0.0, 0.8333, 0.3584], ["H", 0.0, 0.3333, 0.3584], ["Si", 0.9996, 0.5015, 0.0001], ["Si", 0.1662, 0.8366, 0.9981], ["Si", 0.9961, 0.9991, 0.999], ["Si", 0.1642, 0.3338, 0.0008], ["Si", 0.3367, 0.6701, 0.0], ["Si", 0.3303, 0.1664, 0.9994], ["Si", 0.5005, 0.4998, 0.9995], ["Si", 0.6663, 0.838, 0.9992], ["Si", 0.497, 0.9996, 0.9993], ["Si", 0.6643, 0.3316, 0.0004], ["Si", 0.8318, 0.6683, 0.9994], ["Si", 0.8352, 0.1689, 0.0008], ["C", 0.1681, 0.6698, 0.013], ["C", 0.3317, 0.0011, 0.0141], ["C", 0.1634, 0.1663, 0.0139], ["C", 0.3334, 0.5007, 0.0138], ["C", 0.5001, 0.8348, 0.0147], ["C", 0.4978, 0.333, 0.0142], ["C", 0.6651, 0.669, 0.0135], ["C", 0.8326, 0.0008, 0.0144], ["C", 0.666, 0.1659, 0.0139], ["C", 0.8322, 0.5011, 0.0142], ["C", 0.9991, 0.8342, 0.0136], ["C", 0.9998, 0.3355, 0.0154], ["Si", 0.1671, 0.6677, 0.0571], ["Si", 0.3329, 0.0, 0.0573], ["Si", 0.1658, 0.1662, 0.0574], ["Si", 0.3336, 0.5003, 0.0576], ["Si", 0.5001, 0.8336, 0.0577], ["Si", 0.4994, 0.3332, 0.0576], ["Si", 0.6664, 0.6672, 0.0573], ["Si", 0.8332, 0.9999, 0.0576], ["Si", 0.6664, 0.1663, 0.0575], ["Si", 0.8332, 0.5003, 0.0575], ["Si", 0.0, 0.8336, 0.0572], ["Si", 0.9999, 0.3337, 0.0581], ["C", 0.1667, 0.5, 0.072], ["C", 0.3333, 0.8333, 0.072], ["C", 0.1667, 1.0, 0.072], ["C", 0.3333, 0.3333, 0.072], ["C", 0.5, 0.6667, 0.072], ["C", 0.5, 0.1667, 0.072], ["C", 0.6667, 0.5, 0.072], ["C", 0.8333, 0.8333, 0.072], ["C", 0.6667, 1.0, 0.072], ["C", 0.8333, 0.3333, 0.072], ["C", 0.0, 0.6667, 0.072], ["C", 0.0, 0.1667, 0.072], ["Si", 0.1667, 0.5, 0.1155], ["Si", 0.3333, 0.8333, 0.1155], ["Si", 0.1667, 1.0, 0.1155], ["Si", 0.3333, 0.3333, 0.1155], ["Si", 0.5, 0.6667, 0.1155], ["Si", 0.5, 0.1667, 0.1155], ["Si", 0.6667, 0.5, 0.1155], ["Si", 0.8333, 0.8333, 0.1155], ["Si", 0.6667, 1.0, 0.1155], ["Si", 0.8333, 0.3333, 0.1155], ["Si", 0.0, 0.6667, 0.1155], ["Si", 0.0, 0.1667, 0.1155], ["C", 0.1667, 0.6667, 0.1299], ["C", 0.3333, 0.0, 0.1299], ["C", 0.1667, 0.1667, 0.1299], ["C", 0.3333, 0.5, 0.1299], ["C", 0.5, 0.8333, 0.1299], ["C", 0.5, 0.3333, 0.1299], ["C", 0.6667, 0.6667, 0.1299], ["C", 0.8333, 0.0, 0.1299], ["C", 0.6667, 0.1667, 0.1299], ["C", 0.8333, 0.5, 0.1299], ["C", 0.0, 0.8333, 0.1299], ["C", 0.0, 0.3333, 0.1299], ["Si", 0.1667, 0.6667, 0.1732], ["Si", 0.3333, 0.0, 0.1732], ["Si", 0.1667, 0.1667, 0.1732], ["Si", 0.3333, 0.5, 0.1732], ["Si", 0.5, 0.8333, 0.1732], ["Si", 0.5, 0.3333, 0.1732], ["Si", 0.6667, 0.6667, 0.1732], ["Si", 0.8333, 0.0, 0.1732], ["Si", 0.6667, 0.1667, 0.1732], ["Si", 0.8333, 0.5, 0.1732], ["Si", 0.0, 0.8333, 0.1732], ["Si", 0.0, 0.3333, 0.1732], ["C", 1.0, 0.5, 0.1875], ["C", 0.1667, 0.8333, 0.1875], ["C", 0.0, 0.0, 0.1875], ["C", 0.1667, 0.3333, 0.1875], ["C", 0.3333, 0.6667, 0.1875], ["C", 0.3333, 0.1667, 0.1875], ["C", 0.5, 0.5, 0.1875], ["C", 0.6667, 0.8333, 0.1875], ["C", 0.5, 1.0, 0.1875], ["C", 0.6667, 0.3333, 0.1875], ["C", 0.8333, 0.6667, 0.1875], ["C", 0.8333, 0.1667, 0.1875], ["Si", 1.0, 0.5, 0.2309], ["Si", 0.1667, 0.8333, 0.2309], ["Si", 0.0, 0.0, 0.2309], ["Si", 0.1667, 0.3333, 0.2309], ["Si", 0.3333, 0.6667, 0.2309], ["Si", 0.3333, 0.1667, 0.2309], ["Si", 0.5, 0.5, 0.2309], ["Si", 0.6667, 0.8333, 0.2309], ["Si", 0.5, 1.0, 0.2309], ["Si", 0.6667, 0.3333, 0.2309], ["Si", 0.8333, 0.6667, 0.2309], ["Si", 0.8333, 0.1667, 0.2309], ["C", 0.1667, 0.6667, 0.2454], ["C", 0.3333, 0.0, 0.2454], ["C", 0.1667, 0.1667, 0.2454], ["C", 0.3333, 0.5, 0.2454], ["C", 0.5, 0.8333, 0.2454], ["C", 0.5, 0.3333, 0.2454], ["C", 0.6667, 0.6667, 0.2454], ["C", 0.8333, 0.0, 0.2454], ["C", 0.6667, 0.1667, 0.2454], ["C", 0.8333, 0.5, 0.2454], ["C", 0.0, 0.8333, 0.2454], ["C", 0.0, 0.3333, 0.2454], ["H", 0.1667, 0.6667, 0.2699], ["H", 0.3333, 0.0, 0.2699], ["H", 0.1667, 0.1667, 0.2699], ["H", 0.3333, 0.5, 0.2699], ["H", 0.5, 0.8333, 0.2699], ["H", 0.5, 0.3333, 0.2699], ["H", 0.6667, 0.6667, 0.2699], ["H", 0.8333, 0.0, 0.2699], ["H", 0.6667, 0.1667, 0.2699], ["H", 0.8333, 0.5, 0.2699], ["H", 0.0, 0.8333, 0.2699], ["H", 0.0, 0.3333, 0.2699], ["Zr", 0.7342, 0.9806, 0.7613], ["O", 0.8267, 0.6777, 0.6662], ["O", 0.4561, 0.3297, 0.839], ["Zr", 0.1027, 0.2727, 0.8772], ["O", 0.4187, 0.0099, 0.8334], ["Al", 0.7388, 0.7228, 0.8195], ["O", 0.5428, 0.8127, 0.7867], ["O", 0.1624, 0.8438, 0.9605], ["O", 0.9322, 0.2617, 0.851], ["Zr", 0.1592, 0.4146, 0.7072], ["O", 0.6558, 0.3291, 0.9631], ["O", 0.6089, 0.9336, 0.9099], ["O", 0.1602, 0.067, 0.7916], ["O", 0.919, 0.2255, 0.9092], ["O", 0.5885, 0.0142, 0.7277], ["O", 0.9138, 0.1314, 0.7921], ["O", 0.6791, 0.3132, 0.7244], ["O", 0.1218, 0.8793, 0.839], ["O", 0.1029, 0.9116, 0.7314], ["O", 0.8333, 0.6246, 0.8265], ["O", 0.6244, 0.5872, 0.7911], ["Zr", 0.767, 0.185, 0.7033], ["O", 0.5362, 0.0014, 0.6675], ["O", 0.1597, 0.3448, 0.9627], ["Zr", 0.6393, 0.4129, 0.809], ["O", 0.859, 0.1801, 0.9632], ["O", 0.0446, 0.4728, 0.8061], ["O", 0.3147, 0.5007, 0.7856], ["O", 0.8693, 0.4832, 0.9121], ["O", 0.3117, 0.8398, 0.7123], ["Al", 0.9872, 0.0242, 0.8037], ["Zr", 0.995, 0.9204, 0.8709], ["Zr", 0.4806, 0.6107, 0.7603], ["O", 0.6259, 0.1864, 0.8924], ["Zr", 0.1019, 0.6562, 0.9083], ["O", 0.3132, 0.1567, 0.9621], ["Zr", 0.6831, 0.6694, 0.6966], ["O", 0.0326, 0.7183, 0.7737], ["O", 0.3586, 0.677, 0.9615], ["Al", 0.0042, 0.3463, 0.9432], ["O", 0.3225, 0.692, 0.666], ["Al", 0.1935, 0.8084, 0.745], ["O", 0.3257, 0.8111, 0.9102], ["Al", 0.4731, 0.8448, 0.9392], ["O", 0.9493, 0.3602, 0.7229], ["O", 0.0403, 0.8112, 0.9041], ["Al", 0.2263, 0.5254, 0.8163], ["O", 0.3445, 0.5935, 0.7222], ["Al", 0.9481, 0.805, 0.754], ["O", 0.6723, 0.1206, 0.7819], ["Zr", 0.186, 0.009, 0.9313], ["O", 0.4868, 0.9845, 0.9625], ["Zr", 0.0517, 0.6784, 0.8228], ["O", 0.8632, 0.8781, 0.7755], ["O", 0.1775, 0.3605, 0.6654], ["O", 0.7983, 0.4164, 0.7804], ["O", 0.6611, 0.3232, 0.6662], ["Al", 0.6083, 0.8028, 0.8794], ["Zr", 0.8598, 0.2791, 0.8071], ["O", 0.1778, 0.2484, 0.7199], ["Zr", 0.4839, 0.8302, 0.699], ["O", 0.298, 0.3466, 0.9011], ["O", 0.8195, 0.6621, 0.9621], ["Al", 0.4478, 0.8633, 0.8164], ["Zr", 0.4598, 0.4775, 0.8686], ["O", 0.5247, 0.5009, 0.6669], ["O", 0.3391, 0.1869, 0.6666], ["O", 0.1187, 0.1273, 0.8478], ["O", 0.7368, 0.3294, 0.837], ["O", 0.4705, 0.6456, 0.9019], ["Zr", 0.1719, 0.0778, 0.7005], ["O", 0.1591, 0.8422, 0.6654], ["O", 0.0023, 0.4921, 0.9628], ["O", 0.8686, 0.8995, 0.8324], ["O", 0.307, 0.0524, 0.893], ["O", 0.2508, 0.4442, 0.8497], ["O", 0.9863, 0.995, 0.9609], ["O", 0.0341, 0.5316, 0.667], ["O", 0.8286, 0.6615, 0.7297], ["O", 0.1411, 0.4749, 0.9147], ["Zr", 0.8172, 0.3267, 0.8799], ["O", 0.5452, 0.4948, 0.7249], ["Zr", 0.7051, 0.491, 0.9352], ["O", 0.0491, 0.5938, 0.8658], ["O", 0.6267, 0.7862, 0.7286], ["Zr", 0.8325, 0.0065, 0.9297], ["O", 0.5984, 0.4709, 0.8975], ["O", 0.606, 0.6733, 0.8495], ["O", 0.6672, 0.8592, 0.9614], ["O", 0.3372, 0.9171, 0.7717], ["Al", 0.1655, 0.7031, 0.6854], ["Zr", 0.8794, 0.4991, 0.7394], ["O", 0.2721, 0.7101, 0.8199], ["Zr", 0.4916, 0.1042, 0.7562], ["O", 0.0869, 0.6358, 0.7233], ["Zr", 0.4595, 0.9957, 0.8812], ["O", 0.6415, 0.8075, 0.6675], ["O", 0.4773, 0.2321, 0.7886], ["O", 0.4989, 0.4954, 0.9613], ["O", 0.538, 0.8809, 0.8529], ["O", 0.7937, 0.8671, 0.8929], ["O", 0.0502, 0.0758, 0.9055], ["Zr", 0.5173, 0.3263, 0.6972], ["O", 0.8496, 0.079, 0.725], ["Zr", 0.3408, 0.4991, 0.9331], ["Zr", 0.299, 0.1098, 0.8242], ["O", 0.8517, 0.1856, 0.6642], ["O", 0.0232, 0.0166, 0.6672], ["O", 0.384, 0.1507, 0.7224]]}, "structure_after_r2scan": {"lattice_angstrom": [[9.228, 5.328, 0.0], [-9.228, 5.328, 0.0], [0.0, 0.0, 43.615]], "sites_fractional": [["Si", 0.0053, 0.5038, 0.6294], ["Si", 0.1661, 0.8361, 0.6285], ["Si", 0.0025, 0.0014, 0.6293], ["Si", 0.169, 0.3371, 0.6284], ["Si", 0.3319, 0.67, 0.6278], ["Si", 0.3345, 0.1691, 0.628], ["Si", 0.5047, 0.4997, 0.6284], ["Si", 0.6634, 0.8284, 0.6288], ["Si", 0.5082, 0.0017, 0.6296], ["Si", 0.6679, 0.3316, 0.6285], ["Si", 0.8346, 0.6686, 0.6288], ["Si", 0.8385, 0.1702, 0.6273], ["C", 0.1674, 0.67, 0.6134], ["C", 0.3377, 0.0021, 0.6156], ["C", 0.1678, 0.1688, 0.6142], ["C", 0.3377, 0.5037, 0.615], ["C", 0.501, 0.8337, 0.6141], ["C", 0.5017, 0.3332, 0.6139], ["C", 0.6679, 0.6665, 0.6137], ["C", 0.833, 0.9981, 0.6154], ["C", 0.6698, 0.1675, 0.6138], ["C", 0.8352, 0.5006, 0.6154], ["C", 0.0005, 0.835, 0.614], ["C", 0.0037, 0.3371, 0.6137], ["Si", 0.1664, 0.6671, 0.5705], ["Si", 0.3343, 0.0001, 0.5713], ["Si", 0.1666, 0.1669, 0.5708], ["Si", 0.3343, 0.5008, 0.571], ["Si", 0.5001, 0.8334, 0.5707], ["Si", 0.5002, 0.3333, 0.5706], ["Si", 0.6667, 0.6666, 0.5706], ["Si", 0.833, 0.999, 0.5712], ["Si", 0.6668, 0.1666, 0.5707], ["Si", 0.8338, 0.5, 0.5713], ["Si", 0.9998, 0.8334, 0.5708], ["Si", 0.0007, 0.3343, 0.5707], ["C", 0.1667, 0.5, 0.5563], ["C", 0.3333, 0.8333, 0.5563], ["C", 0.1667, 1.0, 0.5563], ["C", 0.3333, 0.3333, 0.5563], ["C", 0.5, 0.6667, 0.5563], ["C", 0.5, 0.1667, 0.5563], ["C", 0.6667, 0.5, 0.5563], ["C", 0.8333, 0.8333, 0.5563], ["C", 0.6667, 1.0, 0.5563], ["C", 0.8333, 0.3333, 0.5563], ["C", 0.0, 0.6667, 0.5563], ["C", 0.0, 0.1667, 0.5563], ["Si", 0.1667, 0.5, 0.5129], ["Si", 0.3333, 0.8333, 0.5129], ["Si", 0.1667, 1.0, 0.5129], ["Si", 0.3333, 0.3333, 0.5129], ["Si", 0.5, 0.6667, 0.5129], ["Si", 0.5, 0.1667, 0.5129], ["Si", 0.6667, 0.5, 0.5129], ["Si", 0.8333, 0.8333, 0.5129], ["Si", 0.6667, 1.0, 0.5129], ["Si", 0.8333, 0.3333, 0.5129], ["Si", 0.0, 0.6667, 0.5129], ["Si", 0.0, 0.1667, 0.5129], ["C", 0.1667, 0.6667, 0.4984], ["C", 0.3333, 0.0, 0.4984], ["C", 0.1667, 0.1667, 0.4984], ["C", 0.3333, 0.5, 0.4984], ["C", 0.5, 0.8333, 0.4984], ["C", 0.5, 0.3333, 0.4984], ["C", 0.6667, 0.6667, 0.4984], ["C", 0.8333, 0.0, 0.4984], ["C", 0.6667, 0.1667, 0.4984], ["C", 0.8333, 0.5, 0.4984], ["C", 0.0, 0.8333, 0.4984], ["C", 0.0, 0.3333, 0.4984], ["Si", 0.1667, 0.6667, 0.4551], ["Si", 0.3333, 0.0, 0.4551], ["Si", 0.1667, 0.1667, 0.4551], ["Si", 0.3333, 0.5, 0.4551], ["Si", 0.5, 0.8333, 0.4551], ["Si", 0.5, 0.3333, 0.4551], ["Si", 0.6667, 0.6667, 0.4551], ["Si", 0.8333, 0.0, 0.4551], ["Si", 0.6667, 0.1667, 0.4551], ["Si", 0.8333, 0.5, 0.4551], ["Si", 0.0, 0.8333, 0.4551], ["Si", 0.0, 0.3333, 0.4551], ["C", 1.0, 0.5, 0.4408], ["C", 0.1667, 0.8333, 0.4408], ["C", 0.0, 0.0, 0.4408], ["C", 0.1667, 0.3333, 0.4408], ["C", 0.3333, 0.6667, 0.4408], ["C", 0.3333, 0.1667, 0.4408], ["C", 0.5, 0.5, 0.4408], ["C", 0.6667, 0.8333, 0.4408], ["C", 0.5, 1.0, 0.4408], ["C", 0.6667, 0.3333, 0.4408], ["C", 0.8333, 0.6667, 0.4408], ["C", 0.8333, 0.1667, 0.4408], ["Si", 1.0, 0.5, 0.3974], ["Si", 0.1667, 0.8333, 0.3974], ["Si", 0.0, 0.0, 0.3974], ["Si", 0.1667, 0.3333, 0.3974], ["Si", 0.3333, 0.6667, 0.3974], ["Si", 0.3333, 0.1667, 0.3974], ["Si", 0.5, 0.5, 0.3974], ["Si", 0.6667, 0.8333, 0.3974], ["Si", 0.5, 1.0, 0.3974], ["Si", 0.6667, 0.3333, 0.3974], ["Si", 0.8333, 0.6667, 0.3974], ["Si", 0.8333, 0.1667, 0.3974], ["C", 0.1667, 0.6667, 0.3829], ["C", 0.3333, 0.0, 0.3829], ["C", 0.1667, 0.1667, 0.3829], ["C", 0.3333, 0.5, 0.3829], ["C", 0.5, 0.8333, 0.3829], ["C", 0.5, 0.3333, 0.3829], ["C", 0.6667, 0.6667, 0.3829], ["C", 0.8333, 0.0, 0.3829], ["C", 0.6667, 0.1667, 0.3829], ["C", 0.8333, 0.5, 0.3829], ["C", 0.0, 0.8333, 0.3829], ["C", 0.0, 0.3333, 0.3829], ["H", 0.1667, 0.6667, 0.3584], ["H", 0.3333, 0.0, 0.3584], ["H", 0.1667, 0.1667, 0.3584], ["H", 0.3333, 0.5, 0.3584], ["H", 0.5, 0.8333, 0.3584], ["H", 0.5, 0.3333, 0.3584], ["H", 0.6667, 0.6667, 0.3584], ["H", 0.8333, 0.0, 0.3584], ["H", 0.6667, 0.1667, 0.3584], ["H", 0.8333, 0.5, 0.3584], ["H", 0.0, 0.8333, 0.3584], ["H", 0.0, 0.3333, 0.3584], ["Si", 0.9986, 0.499, 0.9999], ["Si", 0.1643, 0.8333, 0.9984], ["Si", 0.9945, 0.9962, 0.9993], ["Si", 0.1616, 0.3301, 0.0011], ["Si", 0.3353, 0.6667, 0.0001], ["Si", 0.3285, 0.1629, 0.9992], ["Si", 0.4989, 0.4966, 0.9996], ["Si", 0.6658, 0.835, 0.9995], ["Si", 0.4951, 0.9959, 0.9993], ["Si", 0.6628, 0.3283, 0.0006], ["Si", 0.8303, 0.6645, 0.9993], ["Si", 0.8328, 0.1653, 0.001], ["C", 0.1669, 0.6669, 0.0129], ["C", 0.3306, 0.9985, 0.014], ["C", 0.1624, 0.1638, 0.0139], ["C", 0.3318, 0.4976, 0.0137], ["C", 0.4991, 0.8319, 0.0146], ["C", 0.4963, 0.3301, 0.0141], ["C", 0.6641, 0.666, 0.0134], ["C", 0.8317, 0.9986, 0.0146], ["C", 0.664, 0.1626, 0.0139], ["C", 0.8315, 0.4982, 0.014], ["C", 0.9974, 0.8312, 0.0135], ["C", 0.9979, 0.333, 0.0152], ["Si", 0.1669, 0.6672, 0.0571], ["Si", 0.3327, 0.9996, 0.0573], ["Si", 0.1656, 0.1657, 0.0574], ["Si", 0.3333, 0.4997, 0.0576], ["Si", 0.4999, 0.8331, 0.0577], ["Si", 0.499, 0.3325, 0.0575], ["Si", 0.6661, 0.6666, 0.0572], ["Si", 0.8331, 0.9995, 0.0578], ["Si", 0.6659, 0.1656, 0.0575], ["Si", 0.8332, 0.4998, 0.0574], ["Si", 0.9996, 0.833, 0.0572], ["Si", 0.9994, 0.3332, 0.0581], ["C", 0.1667, 0.5, 0.072], ["C", 0.3333, 0.8333, 0.072], ["C", 0.1667, 1.0, 0.072], ["C", 0.3333, 0.3333, 0.072], ["C", 0.5, 0.6667, 0.072], ["C", 0.5, 0.1667, 0.072], ["C", 0.6667, 0.5, 0.072], ["C", 0.8333, 0.8333, 0.072], ["C", 0.6667, 1.0, 0.072], ["C", 0.8333, 0.3333, 0.072], ["C", 0.0, 0.6667, 0.072], ["C", 0.0, 0.1667, 0.072], ["Si", 0.1667, 0.5, 0.1155], ["Si", 0.3333, 0.8333, 0.1155], ["Si", 0.1667, 1.0, 0.1155], ["Si", 0.3333, 0.3333, 0.1155], ["Si", 0.5, 0.6667, 0.1155], ["Si", 0.5, 0.1667, 0.1155], ["Si", 0.6667, 0.5, 0.1155], ["Si", 0.8333, 0.8333, 0.1155], ["Si", 0.6667, 1.0, 0.1155], ["Si", 0.8333, 0.3333, 0.1155], ["Si", 0.0, 0.6667, 0.1155], ["Si", 0.0, 0.1667, 0.1155], ["C", 0.1667, 0.6667, 0.1299], ["C", 0.3333, 0.0, 0.1299], ["C", 0.1667, 0.1667, 0.1299], ["C", 0.3333, 0.5, 0.1299], ["C", 0.5, 0.8333, 0.1299], ["C", 0.5, 0.3333, 0.1299], ["C", 0.6667, 0.6667, 0.1299], ["C", 0.8333, 0.0, 0.1299], ["C", 0.6667, 0.1667, 0.1299], ["C", 0.8333, 0.5, 0.1299], ["C", 0.0, 0.8333, 0.1299], ["C", 0.0, 0.3333, 0.1299], ["Si", 0.1667, 0.6667, 0.1732], ["Si", 0.3333, 0.0, 0.1732], ["Si", 0.1667, 0.1667, 0.1732], ["Si", 0.3333, 0.5, 0.1732], ["Si", 0.5, 0.8333, 0.1732], ["Si", 0.5, 0.3333, 0.1732], ["Si", 0.6667, 0.6667, 0.1732], ["Si", 0.8333, 0.0, 0.1732], ["Si", 0.6667, 0.1667, 0.1732], ["Si", 0.8333, 0.5, 0.1732], ["Si", 0.0, 0.8333, 0.1732], ["Si", 0.0, 0.3333, 0.1732], ["C", 1.0, 0.5, 0.1875], ["C", 0.1667, 0.8333, 0.1875], ["C", 0.0, 0.0, 0.1875], ["C", 0.1667, 0.3333, 0.1875], ["C", 0.3333, 0.6667, 0.1875], ["C", 0.3333, 0.1667, 0.1875], ["C", 0.5, 0.5, 0.1875], ["C", 0.6667, 0.8333, 0.1875], ["C", 0.5, 1.0, 0.1875], ["C", 0.6667, 0.3333, 0.1875], ["C", 0.8333, 0.6667, 0.1875], ["C", 0.8333, 0.1667, 0.1875], ["Si", 1.0, 0.5, 0.2309], ["Si", 0.1667, 0.8333, 0.2309], ["Si", 0.0, 0.0, 0.2309], ["Si", 0.1667, 0.3333, 0.2309], ["Si", 0.3333, 0.6667, 0.2309], ["Si", 0.3333, 0.1667, 0.2309], ["Si", 0.5, 0.5, 0.2309], ["Si", 0.6667, 0.8333, 0.2309], ["Si", 0.5, 1.0, 0.2309], ["Si", 0.6667, 0.3333, 0.2309], ["Si", 0.8333, 0.6667, 0.2309], ["Si", 0.8333, 0.1667, 0.2309], ["C", 0.1667, 0.6667, 0.2454], ["C", 0.3333, 0.0, 0.2454], ["C", 0.1667, 0.1667, 0.2454], ["C", 0.3333, 0.5, 0.2454], ["C", 0.5, 0.8333, 0.2454], ["C", 0.5, 0.3333, 0.2454], ["C", 0.6667, 0.6667, 0.2454], ["C", 0.8333, 0.0, 0.2454], ["C", 0.6667, 0.1667, 0.2454], ["C", 0.8333, 0.5, 0.2454], ["C", 0.0, 0.8333, 0.2454], ["C", 0.0, 0.3333, 0.2454], ["H", 0.1667, 0.6667, 0.2699], ["H", 0.3333, 0.0, 0.2699], ["H", 0.1667, 0.1667, 0.2699], ["H", 0.3333, 0.5, 0.2699], ["H", 0.5, 0.8333, 0.2699], ["H", 0.5, 0.3333, 0.2699], ["H", 0.6667, 0.6667, 0.2699], ["H", 0.8333, 0.0, 0.2699], ["H", 0.6667, 0.1667, 0.2699], ["H", 0.8333, 0.5, 0.2699], ["H", 0.0, 0.8333, 0.2699], ["H", 0.0, 0.3333, 0.2699], ["Zr", 0.7189, 0.9633, 0.7604], ["O", 0.8231, 0.6723, 0.6662], ["O", 0.4432, 0.3103, 0.8394], ["Zr", 0.0906, 0.2572, 0.8778], ["O", 0.4027, 0.9906, 0.8332], ["Al", 0.7225, 0.6974, 0.8211], ["O", 0.5254, 0.7936, 0.7855], ["O", 0.1585, 0.8379, 0.9607], ["O", 0.9186, 0.2434, 0.8513], ["Zr", 0.14, 0.3788, 0.708], ["O", 0.6531, 0.3236, 0.9633], ["O", 0.5926, 0.9144, 0.9098], ["O", 0.1443, 0.0464, 0.7921], ["O", 0.9097, 0.214, 0.9094], ["O", 0.5767, 0.0031, 0.7274], ["O", 0.8971, 0.111, 0.7917], ["O", 0.6696, 0.3021, 0.7242], ["O", 0.1072, 0.8582, 0.8395], ["O", 0.0959, 0.8917, 0.7317], ["O", 0.818, 0.6016, 0.8277], ["O", 0.6133, 0.5692, 0.7914], ["Zr", 0.7535, 0.1736, 0.7023], ["O", 0.5346, 0.9982, 0.6673], ["O", 0.1531, 0.3374, 0.9629], ["Zr", 0.6242, 0.3913, 0.8088], ["O", 0.8539, 0.1734, 0.9633], ["O", 0.031, 0.4523, 0.8061], ["O", 0.3043, 0.479, 0.7869], ["O", 0.8561, 0.466, 0.913], ["O", 0.3036, 0.8181, 0.7135], ["Al", 0.9684, 0.0005, 0.8017], ["Zr", 0.9825, 0.9042, 0.871], ["Zr", 0.4638, 0.5895, 0.76], ["O", 0.6149, 0.1656, 0.8912], ["Zr", 0.085, 0.6396, 0.9101], ["O", 0.3088, 0.1507, 0.9618], ["Zr", 0.6757, 0.6579, 0.6961], ["O", 0.0178, 0.6983, 0.7742], ["O", 0.3558, 0.6695, 0.9615], ["Al", 0.9965, 0.337, 0.9433], ["O", 0.3206, 0.6864, 0.6658], ["Al", 0.1819, 0.7866, 0.7459], ["O", 0.3103, 0.7952, 0.9107], ["Al", 0.4571, 0.8352, 0.939], ["O", 0.9349, 0.3432, 0.7232], ["O", 0.0283, 0.7973, 0.9045], ["Al", 0.2124, 0.5048, 0.8166], ["O", 0.3161, 0.5527, 0.7242], ["Al", 0.9383, 0.7879, 0.7535], ["O", 0.6562, 0.1007, 0.7821], ["Zr", 0.1775, 0.001, 0.9318], ["O", 0.4828, 0.9775, 0.9625], ["Zr", 0.0362, 0.6564, 0.8241], ["O", 0.8524, 0.8662, 0.7724], ["O", 0.1753, 0.3515, 0.6655], ["O", 0.7833, 0.3946, 0.7805], ["O", 0.6556, 0.3154, 0.6662], ["Al", 0.5936, 0.7856, 0.8796], ["Zr", 0.8453, 0.2592, 0.8073], ["O", 0.1641, 0.2144, 0.7192], ["Zr", 0.4809, 0.8262, 0.6975], ["O", 0.2873, 0.3308, 0.902], ["O", 0.8177, 0.6544, 0.9618], ["Al", 0.4299, 0.8432, 0.8156], ["Zr", 0.4463, 0.4567, 0.8692], ["O", 0.522, 0.4931, 0.6665], ["O", 0.335, 0.1766, 0.6662], ["O", 0.1094, 0.1104, 0.8492], ["O", 0.7229, 0.3106, 0.837], ["O", 0.4591, 0.6272, 0.9018], ["Zr", 0.1664, 0.05, 0.699], ["O", 0.1592, 0.8347, 0.6662], ["O", 0.0024, 0.4892, 0.9623], ["O", 0.857, 0.8768, 0.831], ["O", 0.2949, 0.0369, 0.8928], ["O", 0.2371, 0.425, 0.8501], ["O", 0.9838, 0.9906, 0.9611], ["O", 0.0295, 0.5228, 0.6667], ["O", 0.8172, 0.6457, 0.7293], ["O", 0.1326, 0.4618, 0.9145], ["Zr", 0.8049, 0.3124, 0.8799], ["O", 0.5349, 0.4805, 0.7246], ["Zr", 0.6947, 0.4827, 0.9357], ["O", 0.0313, 0.574, 0.8672], ["O", 0.607, 0.7679, 0.7275], ["Zr", 0.8241, 0.9944, 0.9302], ["O", 0.5909, 0.4535, 0.8969], ["O", 0.5921, 0.6543, 0.8504], ["O", 0.6702, 0.8542, 0.9618], ["O", 0.3249, 0.8965, 0.7726], ["Al", 0.1591, 0.6883, 0.6859], ["Zr", 0.8686, 0.4836, 0.7399], ["O", 0.2558, 0.6886, 0.8201], ["Zr", 0.4761, 0.0847, 0.7567], ["O", 0.0727, 0.6205, 0.7233], ["Zr", 0.4452, 0.9769, 0.8807], ["O", 0.6372, 0.8002, 0.667], ["O", 0.4601, 0.2125, 0.7885], ["O", 0.4959, 0.4892, 0.9612], ["O", 0.5209, 0.86, 0.8524], ["O", 0.7819, 0.8562, 0.8923], ["O", 0.0369, 0.0604, 0.9058], ["Zr", 0.5085, 0.3134, 0.697], ["O", 0.8328, 0.0629, 0.7239], ["Zr", 0.3317, 0.4864, 0.9337], ["Zr", 0.2828, 0.0909, 0.8247], ["O", 0.8503, 0.1821, 0.6643], ["O", 0.0183, 0.0059, 0.6666], ["O", 0.3785, 0.1322, 0.7215]]}, "definitions": "The barrier for holes is the channel's valence edge less the insulator's, and that for electrons is the insulator's conduction edge less the channel's. By our own rule, the glass's valence edge passes over one filled level for every 20 anions, which in oxides usually puts it 0.2 to 0.7 eV under the highest, and with nitrogen can put it further. Its conduction edge passes over up to as many empty levels that are spread over fewer than ten atoms.", "run_times": ["r²SCAN and HSE06 on the channel's crystal (8 atoms): 8 s on 16 vCPUs (Intel Xeon).", "melt, quench and vibrations of the glass with PET-MAD, 6 runs (114 atoms): 1,701 to 1,749 s each on 4 vCPUs (AMD EPYC).", "r²SCAN relaxation of the glass in the DFT code, 6 runs (114 atoms): 88 to 669 s each on 16 vCPUs (AMD EPYC).", "levels of the glass in the DFT code, once with HSE06 and twice with dielectric-dependent PBE0, 6 runs (114 atoms): 209 to 320 s each on 16 vCPUs (AMD EPYC).", "melt and quench of the insulator on the channel with PET-MAD, 10 runs (277 atoms): 839 to 2,415 s each on 16 vCPUs (AMD EPYC, Intel Xeon).", "r²SCAN relaxation of the stack in the DFT code, 10 runs (373 atoms): 201 to 491 s each on 16 vCPUs (AMD EPYC, Intel Xeon)."]}